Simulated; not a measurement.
{"formula": "Cu3Al", "space_group": "Pmmn", "property": "phonon spectrum", "method": {"name": "harmonic phonons by finite displacements in r²SCAN", "program": "The DFT code for the forces and phonopy 4.13 for the interpolation, with our own scripts for the force constants and sums", "known_error": "In our tests on crystals that r²SCAN makes metals without moments, the entropy at 298 K was typically 2% from the measured one and at worst 13% too low (13 crystals), the highest optical frequency at Γ, without any longitudinal shift, typically 4% and at worst 14% (14), and the zone's boundary wasn't tested."}, "notes": ["The force constants are from frozen waves at 8 distinct wavevectors, on a superlattice that is at least 8 Å across.", "The electrons are smeared by 0.15 eV, which weakens any anomaly that comes from the Fermi surface.", "On a superlattice under 10 Å across the displacements may be off by 5% or more, since it has few of the long waves on which they rest.", "The sums over the modes are given whether or not the crystal survives to each temperature, and leave out anharmonicity, thermal expansion and the electrons' part.", "The k-points can move a metal's low modes far: in our tests a denser mesh raised one by half in one metal, and made a large imaginary one real in another.", "An instability that the Fermi surface causes between the calculated wavevectors could be missed, as could a weak one to a uniform strain.", "The Debye temperature is that of a Debye spectrum with the same mean frequency, and can lie far from the usual one, which rests on the sound waves.", "The dispersion's lines are in the reciprocal axes of the conventional cell, and run from Γ up to the wave that doubles the primitive cell. A point with * is interpolated, which is least sure for the lowest branches, and can make a real mode imaginary. On a superlattice under 10 Å across, a low mode with * can be off by half or more, as one was in our test of HfVGe.", "Wavevectors q are in the reciprocal axes of the conventional cell."], "values": {"has_imaginary_modes": false, "highest_frequency_cm-1": 317, "optical_frequencies_at_gamma_cm-1": [119, 130, 136, 137, 139, 146, 174, 175, 179, 181, 190, 191, 196, 207, 218, 292, 294, 298, 298, 304, 317], "frequencies_at_zone_boundary_cm-1": {"q = (0, 1/2, 0)": [84, 84, 91, 91, 139, 139, 162, 162, 165, 165, 167, 167, 182, 182, 196, 196, 208, 208, 290, 290, 295, 295, 306, 306], "q = (1/2, 0, 0)": [88, 88, 95, 95, 135, 135, 144, 144, 157, 157, 162, 162, 184, 184, 193, 193, 210, 210, 292, 292, 304, 304, 306, 306], "q = (0, 0, 1/2)": [90, 91, 97, 98, 128, 133, 138, 154, 157, 162, 167, 167, 182, 182, 196, 208, 215, 216, 294, 295, 299, 301, 306, 314], "q = (1/2, 1/2, 0)": [111, 111, 123, 123, 135, 135, 143, 143, 154, 154, 155, 155, 191, 191, 199, 199, 211, 211, 294, 294, 296, 296, 298, 298], "q = (0, 1/2, 1/2)": [114, 114, 118, 118, 129, 129, 131, 131, 161, 161, 171, 171, 197, 197, 200, 200, 214, 214, 289, 289, 299, 299, 301, 301], "q = (1/2, 0, 1/2)": [125, 125, 136, 136, 137, 137, 144, 144, 152, 152, 168, 168, 173, 173, 181, 181, 214, 214, 295, 295, 302, 302, 313, 313], "q = (1/2, 1/2, 1/2)": [126, 126, 131, 131, 137, 137, 142, 142, 152, 152, 161, 161, 170, 170, 187, 187, 219, 219, 293, 293, 298, 298, 302, 302]}, "dispersion_cm-1": {"(ζ, 0, 0)": {"ζ = 0": [0, 0, 0, 119, 129, 136, 137, 139, 146, 174, 175, 179, 181, 190, 191, 196, 207, 218, 292, 294, 298, 298, 304, 317], "ζ = 1/8*": [25, 27, 57, 118, 127, 135, 137, 139, 147, 166, 177, 177, 179, 186, 195, 198, 206, 219, 293, 293, 299, 300, 304, 314], "ζ = 1/4*": [48, 52, 109, 113, 121, 131, 138, 141, 146, 158, 169, 174, 178, 180, 192, 204, 205, 220, 292, 294, 302, 303, 305, 309], "ζ = 3/8*": [70, 75, 103, 111, 131, 138, 142, 146, 149, 157, 163, 163, 178, 182, 187, 204, 204, 218, 291, 294, 304, 305, 305, 306], "ζ = 1/2": [88, 88, 95, 95, 135, 135, 144, 144, 157, 157, 162, 162, 184, 184, 193, 193, 210, 210, 292, 292, 304, 304, 306, 306]}, "(0, ζ, 0)": {"ζ = 0": [0, 0, 0, 119, 129, 136, 137, 139, 146, 174, 175, 179, 181, 190, 191, 196, 207, 218, 292, 294, 298, 298, 304, 317], "ζ = 1/8*": [23, 24, 45, 123, 128, 130, 140, 142, 145, 171, 176, 179, 185, 186, 194, 199, 205, 216, 292, 295, 297, 298, 303, 316], "ζ = 1/4*": [45, 47, 87, 116, 124, 135, 140, 151, 151, 163, 179, 180, 183, 190, 197, 201, 201, 210, 291, 294, 297, 297, 299, 314], "ζ = 3/8*": [65, 70, 101, 108, 121, 148, 149, 151, 158, 166, 172, 179, 184, 189, 190, 200, 204, 209, 291, 291, 296, 296, 301, 310], "ζ = 1/2": [84, 84, 91, 91, 139, 139, 162, 162, 165, 165, 167, 167, 182, 182, 196, 196, 208, 208, 290, 290, 295, 295, 306, 306]}, "(0, 0, ζ)": {"ζ = 0": [0, 0, 0, 119, 129, 136, 137, 139, 146, 174, 175, 179, 181, 190, 191, 196, 207, 218, 292, 294, 298, 298, 304, 317], "ζ = 1/8*": [24, 27, 52, 120, 134, 136, 137, 137, 144, 167, 168, 176, 180, 194, 196, 197, 208, 221, 292, 294, 298, 298, 306, 316], "ζ = 1/4*": [48, 52, 100, 117, 130, 137, 138, 139, 141, 159, 161, 174, 181, 191, 196, 206, 210, 223, 292, 295, 297, 299, 309, 313], "ζ = 3/8*": [71, 76, 106, 116, 130, 135, 138, 142, 149, 155, 168, 171, 182, 184, 196, 210, 213, 220, 293, 295, 297, 301, 308, 313], "ζ = 1/2": [90, 91, 97, 98, 128, 133, 138, 154, 157, 162, 167, 167, 182, 182, 196, 208, 215, 216, 294, 295, 299, 301, 306, 314]}}, "density_of_states": {"bin_width_cm-1": 20, "percent_of_modes": [0, 0, 1, 2, 3, 7, 13, 15, 11, 13, 10, 0, 0, 0, 15, 10]}, "mean_frequency_cm-1": 191, "mean_frequency_by_element_cm-1": {"Cu": 164, "Al": 273}, "debye_temperature_of_the_mean_frequency_K": 367, "widest_gap_cm-1": 66, "branch_groups": [{"branches": 18, "range_cm-1": [0, 223], "kinetic_energy_percent": {"Cu": 94}}, {"branches": 6, "range_cm-1": [289, 317], "kinetic_energy_percent": {"Al": 82, "Cu": 18}}], "zero_point_energy_meV_per_atom": 35.6, "vibrational_free_energy_meV_per_atom": {"50 K": 35, "100 K": 33, "200 K": 17, "298 K": -9, "600 K": -130, "1000 K": -351}, "vibrational_entropy_J_per_K_mol_atoms": {"50 K": 1.8, "100 K": 8.4, "200 K": 20.8, "298 K": 29.7, "600 K": 46.4, "1000 K": 59.0}, "isochoric_heat_capacity_J_per_K_mol_atoms": {"50 K": 5.1, "100 K": 14.1, "200 K": 21.1, "298 K": 23.1, "600 K": 24.5, "1000 K": 24.8}, "isochoric_specific_heat_at_298_K_J_per_g_K": 0.424, "mean_on_site_force_constant_N_per_m": {"Cu": 110, "Al": 124}, "rms_displacement_along_one_axis_at_298_K_Å": {"Cu": 0.079, "Al": 0.079}, "rms_displacement_along_one_axis_at_0_K_Å": {"Cu": 0.042, "Al": 0.05}, "rms_displacement_by_axis_at_298_K_Å": {"Cu": {"a": 0.078, "b": 0.08, "c": 0.08}, "Al": {"a": 0.077, "b": 0.079, "c": 0.08}}}, "measured": ["Measured on Cu3Al (phase not stated): heat capacity 24.1 J/(K·mol of atoms) (298 K).", "Measured on Cu3Al (phase not stated): heat capacity 97.24 J/(mol K) (290 to 373 K, mean over 17-100 C).", "Measured on Cu3Al (phase not stated): heat capacity 96.4 J/(mol K), or 24.1 J/(K·mol of atoms) (298 K)."], "structure": {"origin_choice": 2, "cell": {"a": 4.191, "b": 5.131, "c": 4.48}, "sites": [["Cu", "2a", 0.25, 0.25, 0.1666], ["Cu", "4e", 0.25, 0.0009, 0.6633], ["Al", "2b", 0.25, 0.75, 0.1639]], "relaxed_in": "r²SCAN", "starting_structure": "a calculated one from the Materials Project"}, "ground_state": {"method": "r²SCAN", "program": "dft", "energy_above_hull_meV_per_atom": 0, "magnetic_order": "none"}, "notes_on_the_results": {"notes": ["The zone's boundary is listed only where a wave doubles the cell. The softest mode there has 90% of its kinetic energy on Cu, and moves the atoms mostly along a. Cu moves furthest."]}, "run_times": {"this_property": ["r²SCAN single point (8 atoms, 960 k-points): 22 s on 4 vCPUs (AMD EPYC).", "r²SCAN single point, 34 runs: from 35 s (8 atoms, 960 k-points) to 2.1 min (16 atoms, 480 k-points) on 16 vCPUs, summing to 44 min.", "phonopy, phonon spectrum and thermal properties from given force constants (8 atoms): 1 s on 4 vCPUs (AMD EPYC).", "phonopy, phonon density of states from given force constants (8 atoms): 1 s on 4 vCPUs (AMD EPYC).", "phonopy, phonon dispersion from given force constants (8 atoms): 1 s on 4 vCPUs (AMD EPYC).", "Together these used 12 vCPU-hours."]}}